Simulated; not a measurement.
{"formula": "YbNi4B", "space_group": "P6/mmm", "property": "altermagnetism and spin splitting", "method": {"name": "r²SCAN", "program": "dft", "known_error": "Its classing of a given order agreed with a second analysis for all 137 antiferromagnets in our tests, so it is as sure as the calculated order and structure."}, "notes": ["The values leave out spin–orbit coupling.", "The remaining notes are on the crystal's structure and ground state.", "r²SCAN binds trivalent Yb too weakly, by about 0.6 eV for each Yb atom beyond its usual error, and divalent YbCl₂ by 0.4, in our tests against measurement. It also puts Yb's filled 4f levels too high, which narrows the gap of a compound of divalent Yb or closes it.", "r²SCAN can give a metal moments that are too large, or that the real one lacks, and can choose the wrong order."], "caution": "The crystal's structure or ground state is in some doubt; see the notes after the results.", "values": {"is_altermagnet": false, "largest_spin_moment_within_a_sphere_μB": 0.49}, "structure": {"cell": {"a": 4.937, "c": 6.828}, "sites": [["Yb", "1a", 0, 0, 0], ["Yb", "1b", 0, 0, 0.5], ["Ni", "2c", "1/3", "2/3", 0], ["Ni", "6i", 0.5, 0, 0.2923], ["B", "2d", "1/3", "2/3", 0.5]], "relaxed_in": "r²SCAN", "starting_structure": "a calculated one from the Materials Project"}, "ground_state": {"method": "r²SCAN", "program": "dft", "energy_above_hull_meV_per_atom": 0, "magnetic_order": "antiferromagnetic"}, "notes_on_the_results": {"notes": ["In the calculated order, spins are opposed in all of the Yb1–Yb2 pairs at 3.41 Å and in 2/3 of the Yb1–Yb1 pairs at 4.94 Å. An element's sites are numbered as they come in the structure. The real crystal's pattern can be another.", "It isn't an altermagnet, since a translation takes one spin's atoms to the other's, which makes the two spins' bands the same at every k-point. None of the orders that were searched is one.", "The remaining notes are on the crystal's structure and ground state.", "A further run with spin–orbit coupling ended with markedly other moments than the ground state's, which may or may not be the coupling's doing."]}}